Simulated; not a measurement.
{"formula": "CoNiZn4", "space_group": "Cmmm", "property": "plasma frequency and Fermi velocity", "method": {"name": "r²SCAN", "program": "The DFT code and BoltzTraP2 26.3.1", "known_error": "In our tests on 28 metals, its plasma frequencies missed the measured ones by 13% in the median and were mostly too high, most of all in the magnets Fe and FeSn, at 1.7 and 2.6 times the measured."}, "notes": ["BoltzTraP2 interpolated the bands from 950 irreducible k-points. The sums over the Fermi surface are at 300 K, without spin–orbit coupling, averaged over magnetic domains. The plasma frequency is Drude's, unscreened. All electrons are taken to have one mean free path λ, which isn't calculated. Correlations that make electrons heavier are left out.", "These are the figures of the magnetic order that is given, and can change much with that order.", "The remaining notes are on the crystal's structure and ground state.", "r²SCAN puts the magnetic metals Cr, Fe and Co too low in energy beside many of their compounds, so one that has been made can seem unstable, most of all where that element is among its competing phases."], "caution": "The crystal's structure or ground state is in some doubt; see the notes after the results.", "structure": {"cell": {"a": 5.177, "b": 8.217, "c": 4.113}, "sites": [["Co", "2a", 0, 0, 0], ["Ni", "2b", 0.5, 0, 0], ["Zn", "4e", 0.25, 0.25, 0], ["Zn", "4h", 0.2484, 0, 0.5]], "relaxed_in": "r²SCAN", "starting_structure": "a calculated one from the Alexandria database"}, "values": {"plasma_frequency_eV": 3.94, "rms_fermi_velocity_1e5_m_per_s": 4.54, "resistivity_times_mean_free_path_1e-16_ohm_m2": 15.9, "lowest_plasma_frequency_eV": 2.85, "highest_plasma_frequency_eV": 4.56, "resistivity_times_mean_free_path_along_best_axis_1e-16_ohm_m2": 12.6, "resistivity_times_mean_free_path_along_worst_axis_1e-16_ohm_m2": 25.9}, "ground_state": {"method": "r²SCAN", "program": "dft", "energy_above_hull_meV_per_atom": 101, "magnetic_order": "antiferromagnetic", "kind_of_order_is_decided_in_this_method": false}, "notes_on_the_results": {"notes": ["The plasma frequency is 4.56 eV along b, 4.19 along c and 2.85 along a, with a root mean square of 3.94. On their own k-mesh, these sums have 0.42 states per eV and atom at the Fermi level.", "The resistivity times λ is 12.6 × 10⁻¹⁶ Ω m² along b, 14.2 along c and 25.9 along a, with a harmonic mean of 15.9.", "The remaining notes are on the crystal's structure and ground state.", "The magnetic order is undecided, since the lowest states are too close to rank with confidence. Only some starts reach its moments, and DFT often gives such a metal moments that the real one lacks, so this one's may not be real."]}, "run_times": {"this_property": ["r²SCAN single point with band energies, 6 runs (12 atoms, 480 k-points, spin-polarised): from 38 s (bands at 140 k-points) to 73 s (bands at 475 k-points) on 16 vCPUs (AMD EPYC), summing to 6.2 min.", "BoltzTraP2, band interpolation and Boltzmann transport, 3 runs (12 atoms, 12 bands): from 5 s (140 irreducible k-points) to 12 s (950 irreducible k-points) on 4 vCPUs (AMD EPYC), summing to 24 s.", "Together these used 1.7 vCPU-hours."]}}